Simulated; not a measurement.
{"formula": "SrWN3", "space_group": "P1", "property": "piezoelectric response", "method": {"name": "r²SCAN, from the Berry phases and stresses of strained cells, the Born charges and the vibrations at Γ, at 0 K", "program": "our DFT code", "known_error": "In our tests of r²SCAN on three crystals like wurtzite, d₃₃ was 2 to 20% from the measured one, and a soft crystal's coefficients, or those whose electrons' and atoms' parts largely cancel, can be much further off."}, "notes": ["The coefficients are the independent ones of one domain, in Voigt's notation, with x along a and y in the plane of a and b. e is for a held strain, and d for a free crystal. Both change sign in the inverted crystal.", "The values leave out spin–orbit coupling.", "The remaining notes are on the crystal's structure and ground state.", "The gap in r²SCAN is typically 20 to 30% too narrow, by our tests."], "structure": {"cell": {"a": 3.666, "b": 6.343, "c": 6.63, "alpha": 110.07, "beta": 96.37, "gamma": 91.06}, "sites": [["Sr", "1a", 0, 0, 0], ["Sr", "1a", 0.063, 0.531, 0.4702], ["W", "1a", 0.4754, 0.5088, 0.9824], ["W", "1a", 0.5509, 0.0313, 0.477], ["N", "1a", 0.068, 0.101, 0.4238], ["N", "1a", 0.5142, 0.3341, 0.1436], ["N", "1a", 0.5217, 0.8064, 0.1672], ["N", "1a", 0.5648, 0.8615, 0.6422], ["N", "1a", 0.6461, 0.3712, 0.6832], ["N", "1a", 0.9494, 0.4867, 0.8472]], "relaxed_in": "r²SCAN", "starting_structure": "a calculated one from the Materials Project"}, "values": {"largest_longitudinal_e_C_per_m2": 1.79, "largest_longitudinal_d_pC_per_N": 18.6, "largest_shear_d_pC_per_N": 29.7, "size_of_hydrostatic_d_pC_per_N": 10.3, "largest_longitudinal_g_mV_m_per_N": 125, "largest_thickness_coupling_k2_percent": 14.9, "largest_shear_thickness_coupling_k2_percent": 16.1, "largest_clamped_film_e31f_C_per_m2": 1.37, "largest_harvesting_figure_GPa": 10.7, "e_C_per_m2": {"e11": -0.92, "e12": 0.23, "e13": 0.04, "e14": 0.17, "e15": 0.49, "e16": -0.76, "e21": -0.03, "e22": -1.0, "e23": -0.11, "e24": 0.15, "e25": 0.14, "e26": 0.29, "e31": 0.74, "e32": -0.12, "e33": 1.07, "e34": -0.44, "e35": -0.34, "e36": 0.06}, "d_pC_per_N": {"d11": -5.2, "d12": 4.8, "d13": -2.4, "d14": 5.6, "d15": 12.8, "d16": -15.9, "d21": 2.3, "d22": -8.9, "d23": 0.5, "d24": 7.7, "d25": 1.1, "d26": 5.3, "d31": 2.6, "d32": -3.1, "d33": 8.3, "d34": -14.7, "d35": -11.1, "d36": 5.4}}, "ground_state": {"method": "r²SCAN", "program": "our DFT code", "energy_above_hull_meV_per_atom": 51, "magnetic_order": "none"}, "notes_on_the_results": {"notes": ["Elastic constants, with the atoms free and no field: C₁₁ = 257, C₁₂ = 86.7, C₁₃ = 73.7, C₂₂ = 171, C₂₃ = 72.4, C₃₃ = 231, C₄₄ = 50.2, C₅₅ = 71.9 and C₆₆ = 63.3 GPa, among others.", "The longitudinal e is largest in size along (x, y, z) = (−0.76, −0.28, 0.59), at +1.79 C/m². Of that, +0.84 comes from the electrons with the atoms held, and +0.95 from the atoms' shifts.", "A plate's most nearly longitudinal thickness vibration has a coupling k² of up to 14.9%, with the plate's normal along (x, y, z) = (−0.48, −0.48, 0.73). Along it, the static permittivity with the cell held is 12.9, and the stiffness against stretching is 126 GPa. A shear thickness vibration's k² is up to 16.1%, with the normal along (x, y, z) = (−0.64, 0.37, 0.67). Its motion is along (x, y, z) = (0.07, 0.86, −0.50), with an e of 1.11 C/m² in size and a stiffness at zero field of 40.5 GPa. The static permittivity along that normal is 18.1.", "In a film that its substrate holds in the plane, the transverse coefficient e₃₁,f, which is the charge on its faces for a stretch in the plane, is up to 1.37 C/m² in size, with the film's normal along (x, y, z) = (−0.43, 0.81, 0.39). With that normal, e₃₁,f is +1.37 C/m² for a stretch along (x, y, z) = (0.87, 0.49, −0.05), against +0.26 for one across that. Of the +1.37, +0.40 comes from the electrons with the atoms held, and +0.97 from the atoms' shifts. The harvesting figure e₃₁,f²/ε is up to 10.7 GPa, with the normal along (x, y, z) = (−0.43, 0.85, 0.31), where the film's relative permittivity is 19.8.", "In size, the largest longitudinal d is 18.6 pC/N, along (x, y, z) = (−0.60, −0.34, 0.73). The largest voltage coefficient g of a plate with electrodes on its faces, which is d over the free crystal's permittivity, both along its normal, is 125 mV m/N, along (x, y, z) = (−0.48, −0.48, 0.73). The largest shear coefficient of any cut is 29.7 pC/N in size, with the field along (x, y, z) = (−0.74, 0.38, 0.55), and the shear in a plane that contains the field. The hydrostatic coefficient, which is the polarisation that an equal pressure on all sides gives, is 10.3 pC/N in size.", "The remaining notes are on the crystal's structure and ground state.", "An estimate puts this formula's other structure higher. It rests on a stored DFT result in VASP's r²SCAN+rVV10, shifted by a fit to the scale of our DFT code's r²SCAN. Only the shift depends on a structure that a learned potential relaxed."]}, "run_times": {"this_property": ["Our DFT code, r²SCAN DFPT Γ-point phonons, permittivity and Born charges with their ground state (10 atoms, 112 k-points, further k-points of its own for the field's response): 2.2 min on 4 vCPUs (Intel Xeon 6975P-C).", "Our DFT code, r²SCAN single point with Berry-phase polarisation, 13 runs (10 atoms, 270 k-points): 6 to 19 s each on 16 vCPUs, summing to 2.1 min.", "Together these used 42 vCPU-minutes."]}}